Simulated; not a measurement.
{"formula": "Cs6H4S", "space_group": "Cmcm", "property": "band gap", "method": {"name": "HSE06, without phonons or spin–orbit coupling, but for the values that name the coupling", "program": "dft", "known_error": "In our tests on 150 semiconductors to which it gave 1 to 4 eV, HSE06 missed the measured gap by 0.3 eV on average, and was up to about 1 eV too narrow in ionic ones."}, "notes": ["Coordinates of k are in the reciprocal axes of the conventional cell."], "values": {"band_gap_eV": 3.35, "gap_type": "direct", "valence_top_at": "zone-boundary point k = (0, 1, 0)", "conduction_bottom_at": "zone-boundary point k = (0, 1, 0)", "least_direct_gap_eV": 3.35, "band_gap_with_spin_orbit_eV": 3.35}, "structure": {"cell": {"a": 4.624, "b": 14.401, "c": 22.215}, "sites": [["Cs", "4a", 0, 0, 0], ["Cs", "4c", 0, 0.1723, 0.25], ["Cs", "8f", 0, 0.2674, 0.5897], ["Cs", "8f", 0, 0.4512, 0.1606], ["H", "8f", 0, 0.0945, 0.1239], ["H", "8f", 0, 0.361, 0.0386], ["S", "4c", 0, 0.8384, 0.25]], "relaxed_in": "r²SCAN+rVV10", "starting_structure": "a calculated one from the Alexandria database"}, "ground_state": {"method": "r²SCAN+rVV10", "program": "dft", "energy_above_hull_meV_per_atom": 24, "band_gap_eV": 2.72, "magnetic_order": "none"}, "notes_on_the_results": {"notes": ["Spin–orbit coupling doesn't change the gap in r²SCAN on this structure, and so is taken not to change HSE06's."]}, "run_times": {"this_property": ["HSE06 single point with band energies (22 atoms, 15 k-points, bands at 6 k-points): 26 s on 32 vCPUs (Intel Xeon).", "r²SCAN single point (22 atoms, 15 k-points): 20 s on 4 vCPUs (Intel Xeon).", "r²SCAN single point (22 atoms, 54 k-points): 19 s on 16 vCPUs (Intel Xeon).", "r²SCAN single point with band energies (22 atoms, 15 k-points, bands at 44 k-points): 14 s on 16 vCPUs (Intel Xeon).", "r²SCAN single point with band energies (22 atoms, 15 k-points, bands at 10 k-points): 25 s on 4 vCPUs (Intel Xeon).", "r²SCAN+SOC single point with band energies (22 atoms, 15 k-points, with a search for the band edges over many further k-points): 23 s on 16 vCPUs (Intel Xeon).", "Together these used 32 vCPU-minutes.", "Of these, the runs added for a study of the band edges with spin–orbit coupling (methods run: r²SCAN, r²SCAN+SOC) used 18 vCPU-minutes.", "A calculation may also rest on runs that weren't added for it."]}}